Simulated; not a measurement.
{"formula": "YIrIn4", "space_group": "Pmma", "property": "Mössbauer parameters", "of": {"nucleus": "193Ir"}, "method": {"name": "r²SCAN", "program": "dft", "known_error": "These runs use's own PAW data, which differ from the ground state's."}, "notes": ["Spin–orbit coupling is left out, which can move the gradients at and beside Ir and In. In our tests it moved some heavy elements' by next to nothing, and Bi's in Bi₂Se₃ by over half."], "values": {"sites": {"Ir": {"isomer_shift_mm_per_s": -0.33, "quadrupole_splitting_mm_per_s": -1.2, "Vzz_1e21_V_per_m2": -7.76, "asymmetry": 0.03, "Vzz_axis": "along b"}}}, "structure": {"cell": {"a": 8.537, "b": 4.331, "c": 7.34}, "sites": [["Y", "2e", 0.25, 0, 0.3962], ["Ir", "2e", 0.25, 0, 0.7928], ["In", "2a", 0, 0, 0], ["In", "2f", 0.25, 0.5, 0.0651], ["In", "4j", 0.0634, 0.5, 0.6816]], "relaxed_in": "r²SCAN", "starting_structure": "a calculated one from the Alexandria database"}, "ground_state": {"method": "r²SCAN", "program": "dft", "energy_above_hull_meV_per_atom": 72, "magnetic_order": "none"}, "notes_on_the_results": {"notes": ["The parameters are for atoms at rest. Velocities are for the γ ray of 73 keV. The splitting has the sign of eQVzz, for the ground level's tabulated quadrupole moment Q of +751 mb (Stone, IAEA, INDC(NDS)-0833, 2021).", "By Löwdin's projections in the DFT code, Ir's d orbitals hold 8.19 electrons, and dxy + dx²−y² − (dxz + dyz)/2 − dz² is −0.05, with z along the axis of Vzz. These counts move charge from anions to cations, so they compare only between sites with like neighbours, and to about 0.03 electron. A positive imbalance makes Vzz more positive, but uneven p orbitals, which aren't counted, often outweigh it.", "The isomer shift is against Ir metal, from the density at the nucleus by a straight line that is fitted to the measured shifts of 7 sites. So few sites make the known error itself unsure, and five of them are complex ions, which we calculated in salts of our own choice."]}, "run_times": {"this_property": ["r²SCAN single point with electric field gradients (12 atoms, 720 k-points): 2.1 min on 4 vCPUs (Intel Xeon).", "r²SCAN single point with electric field gradients on a coarser k-mesh as a check (12 atoms, 320 k-points): 32 s on 4 vCPUs (Intel Xeon).", "r²SCAN single point (12 atoms, 320 k-points): 73 s on 4 vCPUs (Intel Xeon).", "Together these used 15 vCPU-minutes."]}}